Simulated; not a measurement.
{"material": "amorphous SiO₂/largely crystalline HfO₂ with an oxide layer of 50% Hg and 50% Sn", "family": "dipole layers between amorphous silica and largely crystalline hafnia", "design": {"dopant": "Hg", "codopant": "Sn", "share": 50}, "added_cations_1e14_per_cm2": {"Hg": 3.63, "Sn": 3.63}, "method": "Learned potentials made this structure. NEP89 quenched the two films, and PET-MAD relaxed them, and then, with every mass set to 25 u, melted the middle of the stack at 5000 K, held it at 3200 K for 4.5 ps, cooled it to 1400 K in 9 ps and then to 100 K, and relaxed it. r²SCAN at 500 eV (PAW, Γ point, dipole correction) then relaxed it for up to 12 steps, towards 0.12 eV/Å. Atoms tagged 0 stayed where the potentials put them, and those tagged 2 moved as one body. The undoped stacks' and crystalline oxides' values were calculated beforehand in the DFT code, with the same PAW files. A threshold shift is the vacuum step of a blank, which is the same stack with a layer of HfO₂, less this stack's.", "check_against_measurements": "This method missed its check: for six elements, differences between mean shifts were 0.32 V off, where 0.25 was allowed and predicting no change gives 0.44. That supports a large change's direction, and not its size. The other quantities are unchecked. No measured shift was compared for Hg. No measured shift was compared for Sn.", "limits": "There is no silicon channel, gate metal or fixed charge, and the layer was put at the interface by hand. The potentials have no explicit long-range electrostatics. PET-MAD's energies favour large dipoles more than r²SCAN's do, so it probably exaggerates differences between layers. The slab's free faces can set its gap. The melt's height is fixed by an assumed volume for each oxide, which the added thickness mostly repeats.", "note": "This is one small glass. Its step scatters from glass to glass by 0.6 to 1.2 V, depending on the layer, so only the mean of many is a prediction. A state's shares are as the DFT code divides it among the atoms, and another division would give other shares.", "zero_of_the_shifts": "The blank only adds HfO₂ to HfO₂, which should shift nothing, yet its vacuum step lies 0.26 ± 0.05 V from that of the stack with no layer, for an unknown cause. So the zero of these shifts is unsure by about that much, and those from the blank were mostly more negative than the measured ones.", "threshold_shift_of_all_cells_V": {"mean": -0.387, "standard_error": 0.074, "cells": 104, "mean_from_the_stack_with_no_layer": -0.126}, "r2SCAN": {"vacuum_step_hafnia_less_silica_eV": -1.595, "slab_gap_eV": 1.746, "highest_filled_state_shares": {"O": 0.8, "Si": 0.05, "Hf": 0.0, "Hg": 0.15, "Sn": 0.0}, "lowest_empty_state_shares": {"O": 0.55, "Si": 0.03, "Hf": 0.03, "Hg": 0.24, "Sn": 0.16}, "threshold_shift_V": 0.679, "largest_force_left_eV_per_angstrom": 0.748, "dopants": {"Hg": {"effective_coordination_number": 2.58, "oxygen_bond_angstrom": 2.111, "share_of_its_oxygens_on_Si": 0.45, "share_of_its_oxygens_on_Hf": 0.36}, "Sn": {"effective_coordination_number": 4.51, "oxygen_bond_angstrom": 1.989, "share_of_its_oxygens_on_Si": 0.56, "share_of_its_oxygens_on_Hf": 0.33}}, "Si_O_Si_bridges": 42, "oxygens_on_one_Si": 12, "O_O_bonds": 0}, "structure_from_the_learned_potentials": {"cell_angstrom": [10.5, 10.5, 30.0], "elements": "O O O O O O O O O O Si O O Si O Si O Si Si Si O O Si O Si Si O O O O O O O O O Si Si Si Si O O O O Si Si Si Si O O O O O O Si O Si Si Si O Si Si O O O Si O O O O O O O O O Hf O O Hf O O O O Hf Hf O Hf Hf O O O O O O O Hf Hf Hf O O O Hf O O O O Hf O O O O O Hf Hf O O O O Hf O O O Hf Hf O O Hf Hf O O O Hf O Hf O O Hf Hf O Hf O Hf O O O O O O O O O Hg O O Sn Sn Hg Sn O O O Sn O Hg Hg", "tags": "11111101011001100110110011000111111010000000110010101101010001010100000021221212222211112112111112211221111222121222221121212211222221111121221111111111111111111111", "positions_angstrom": [[3.648, 7.457, 17.093], [5.278, 9.988, 14.732], [9.658, 9.981, 11.308], [1.352, 0.499, 10.343], [0.046, 5.083, 11.172], [9.188, 3.34, 13.985], [4.453, 9.65, 7.207], [0.034, 2.388, 11.67], [8.537, 1.467, 6.758], [8.707, 6.81, 11.475], [1.615, 8.118, 13.967], [7.376, 3.233, 5.445], [0.946, 4.693, 7.447], [2.571, 3.043, 13.187], [5.803, 10.313, 10.821], [6.876, 3.673, 9.369], [5.668, 2.308, 6.97], [5.563, 3.119, 13.678], [1.366, 2.078, 10.736], [7.638, 4.477, 6.486], [7.756, 4.574, 10.446], [6.971, 2.116, 9.805], [7.037, 1.801, 6.231], [3.736, 7.984, 9.266], [10.193, 2.303, 13.292], [10.439, 10.287, 9.956], [4.227, 7.091, 6.859], [0.634, 2.072, 7.039], [2.06, 8.692, 7.34], [8.443, 8.881, 13.242], [4.355, 6.878, 14.043], [1.928, 7.474, 12.503], [9.538, 0.835, 13.567], [1.241, 2.406, 13.946], [9.21, 6.555, 14.129], [10.15, 5.696, 7.471], [8.31, 7.267, 12.998], [1.544, 3.213, 7.776], [5.978, 0.838, 9.618], [6.539, 0.26, 5.854], [0.088, 8.867, 9.173], [5.784, 6.479, 8.836], [7.687, 3.846, 7.984], [4.573, 2.698, 8.096], [5.382, 6.262, 12.976], [4.465, 6.654, 9.898], [0.469, 8.68, 7.591], [9.09, 5.178, 6.346], [3.137, 5.651, 10.051], [5.279, 3.87, 9.011], [5.015, 6.678, 11.419], [10.352, 9.984, 6.815], [5.54, 4.669, 13.171], [9.677, 9.871, 12.916], [9.738, 0.863, 8.946], [10.048, 6.522, 15.52], [5.798, 6.813, 7.229], [9.108, 5.536, 10.523], [4.536, 1.378, 9.052], [9.944, 0.983, 7.345], [3.575, 8.362, 7.677], [6.78, 6.978, 13.254], [6.461, 5.6, 6.4], [2.363, 4.631, 13.021], [6.073, 9.755, 7.07], [6.071, 2.15, 12.547], [9.519, 5.755, 8.964], [6.605, 8.215, 6.918], [3.15, 3.108, 7.436], [6.627, 10.364, 8.486], [1.504, 2.949, 9.364], [10.481, 7.232, 7.074], [4.677, 1.444, 22.737], [10.117, 8.224, 20.076], [1.175, 8.165, 24.127], [1.172, 9.419, 22.544], [9.778, 2.961, 19.943], [6.423, 5.581, 23.026], [10.16, 2.546, 16.521], [1.177, 6.694, 22.739], [6.423, 4.206, 24.497], [8.171, 9.421, 22.544], [9.924, 5.582, 23.027], [4.676, 2.914, 24.128], [10.207, 5.084, 16.236], [1.227, 4.299, 20.235], [9.815, 1.691, 18.338], [3.928, 2.769, 14.027], [8.174, 6.697, 22.737], [8.347, 5.416, 18.86], [2.927, 2.954, 20.522], [1.177, 4.168, 22.547], [2.643, 2.378, 11.693], [6.592, 0.147, 17.198], [3.348, 6.772, 18.906], [1.105, 9.613, 20.425], [2.917, 1.568, 19.021], [2.926, 1.766, 24.554], [2.924, 4.207, 24.505], [8.32, 0.501, 19.141], [8.174, 4.194, 20.41], [9.92, 1.768, 24.554], [2.926, 7.018, 24.555], [6.395, 5.242, 20.968], [1.037, 0.486, 18.947], [7.857, 9.142, 17.0], [2.965, 5.459, 20.778], [6.424, 9.458, 24.502], [8.175, 1.449, 22.728], [4.674, 6.696, 22.735], [1.408, 3.098, 18.508], [9.922, 0.331, 23.028], [4.801, 3.984, 20.329], [6.423, 7.015, 24.554], [9.924, 7.017, 24.553], [4.68, 9.42, 22.542], [4.671, 4.169, 22.546], [2.924, 0.332, 23.027], [6.457, 7.995, 16.198], [6.303, 2.839, 15.139], [1.173, 1.444, 22.744], [4.497, 9.353, 20.398], [4.676, 8.165, 24.126], [9.902, 0.106, 21.029], [2.925, 9.458, 24.496], [8.174, 2.915, 24.123], [6.362, 1.3, 18.853], [4.722, 2.59, 18.685], [8.174, 4.173, 22.541], [6.429, 1.764, 24.551], [8.173, 8.166, 24.128], [9.923, 4.209, 24.498], [6.427, 0.329, 23.026], [2.573, 8.381, 19.891], [7.553, 5.193, 15.949], [9.744, 6.734, 18.719], [8.336, 9.478, 20.392], [9.598, 10.346, 16.871], [1.174, 2.917, 24.131], [2.764, 1.274, 16.895], [2.925, 5.579, 23.031], [9.919, 9.459, 24.499], [9.978, 5.366, 20.919], [7.974, 8.278, 18.788], [4.985, 7.658, 19.684], [4.603, 5.169, 18.684], [1.151, 5.903, 18.828], [4.52, 0.149, 18.913], [9.508, 7.488, 16.755], [0.492, 9.256, 13.611], [1.133, 10.467, 16.227], [7.868, 2.55, 17.711], [2.719, 8.976, 14.794], [8.318, 3.382, 15.851], [4.574, 8.234, 15.495], [4.739, 1.245, 16.028], [1.388, 3.785, 16.444], [2.865, 0.22, 20.913], [6.633, 2.798, 20.311], [1.019, 7.043, 15.035], [1.843, 5.782, 11.545], [6.405, 10.324, 20.75], [5.539, 10.416, 12.786], [6.112, 5.324, 17.308]]}, "structure_after_r2SCAN": {"cell_angstrom": [10.5, 10.5, 30.0], "elements": "O O O O O O O O O O Si O O Si O Si O Si Si Si O O Si O Si Si O O O O O O O O O Si Si Si Si O O O O Si Si Si Si O O O O O O Si O Si Si Si O Si Si O O O Si O O O O O O O O O Hf O O Hf O O O O Hf Hf O Hf Hf O O O O O O O Hf Hf Hf O O O Hf O O O O Hf O O O O O Hf Hf O O O O Hf O O O Hf Hf O O Hf Hf O O O Hf O Hf O O Hf Hf O Hf O Hf O O O O O O O O O Hg O O Sn Sn Hg Sn O O O Sn O Hg Hg", "tags": "11111101011001100110110011000111111010000000110010101101010001010100000021221212222211112112111112211221111222121222221121212211222221111121221111111111111111111111", "positions_angstrom": [[3.348, 7.643, 16.77], [5.2, 9.894, 14.572], [9.393, 10.039, 11.185], [1.284, 0.436, 10.396], [-0.007, 5.127, 11.187], [8.996, 3.257, 13.75], [4.453, 9.65, 7.207], [0.011, 2.393, 11.602], [8.537, 1.467, 6.758], [8.633, 6.878, 11.373], [1.662, 8.135, 13.526], [7.376, 3.233, 5.445], [0.946, 4.693, 7.447], [2.52, 3.145, 13.051], [5.829, 10.19, 10.714], [6.876, 3.673, 9.369], [5.668, 2.308, 6.97], [5.426, 3.073, 13.465], [1.338, 2.028, 10.688], [7.638, 4.477, 6.486], [7.74, 4.578, 10.452], [6.982, 2.112, 9.804], [7.037, 1.801, 6.231], [3.736, 7.984, 9.266], [10.107, 2.287, 13.171], [10.368, 10.268, 9.937], [4.227, 7.091, 6.859], [0.634, 2.072, 7.039], [2.06, 8.692, 7.34], [8.433, 8.833, 13.272], [4.263, 6.813, 13.906], [2.148, 7.543, 12.107], [9.628, 0.772, 13.512], [1.152, 2.609, 13.936], [9.261, 6.413, 13.909], [10.15, 5.696, 7.471], [8.28, 7.218, 12.929], [1.544, 3.213, 7.776], [5.978, 0.838, 9.618], [6.539, 0.26, 5.854], [0.088, 8.867, 9.173], [5.784, 6.479, 8.836], [7.687, 3.846, 7.984], [4.573, 2.698, 8.096], [5.36, 6.219, 12.875], [4.458, 6.634, 9.831], [0.469, 8.68, 7.591], [9.09, 5.178, 6.346], [3.156, 5.591, 9.874], [5.279, 3.87, 9.011], [4.991, 6.644, 11.348], [10.352, 9.984, 6.815], [5.547, 4.638, 13.045], [9.588, 9.839, 12.76], [9.738, 0.863, 8.946], [10.28, 6.34, 15.178], [5.798, 6.813, 7.229], [9.06, 5.562, 10.498], [4.536, 1.378, 9.052], [9.944, 0.983, 7.345], [3.575, 8.362, 7.677], [6.745, 6.954, 13.219], [6.461, 5.6, 6.4], [2.334, 4.699, 12.8], [6.073, 9.755, 7.07], [5.633, 2.059, 12.303], [9.519, 5.755, 8.964], [6.605, 8.215, 6.918], [3.15, 3.108, 7.436], [6.627, 10.364, 8.486], [1.504, 2.949, 9.364], [10.481, 7.232, 7.074], [4.56, 1.592, 22.218], [10.025, 8.329, 19.731], [1.057, 8.313, 23.608], [1.055, 9.567, 22.025], [9.781, 3.008, 19.44], [6.306, 5.728, 22.508], [9.909, 2.347, 16.233], [1.06, 6.841, 22.22], [6.306, 4.354, 23.978], [8.053, 9.569, 22.025], [9.807, 5.73, 22.508], [4.559, 3.061, 23.61], [10.773, 4.866, 15.629], [1.15, 4.418, 19.768], [9.615, 1.522, 18.086], [3.785, 2.948, 14.016], [8.056, 6.844, 22.218], [8.268, 5.347, 18.355], [2.793, 3.058, 20.078], [1.06, 4.316, 22.028], [2.579, 2.292, 11.694], [6.43, 0.092, 16.768], [3.213, 6.827, 18.562], [1.005, 9.736, 19.947], [2.813, 1.728, 18.582], [2.809, 1.914, 24.036], [2.806, 4.355, 23.986], [8.12, 0.32, 18.573], [8.055, 4.186, 19.912], [9.802, 1.915, 24.035], [2.809, 7.165, 24.036], [6.318, 5.317, 20.424], [0.981, 0.597, 18.404], [7.705, 9.129, 16.688], [2.89, 5.556, 20.324], [6.306, 9.605, 23.983], [8.057, 1.597, 22.209], [4.557, 6.844, 22.216], [1.543, 3.396, 17.956], [9.804, 0.479, 22.509], [4.731, 4.082, 19.856], [6.306, 7.163, 24.035], [9.807, 7.165, 24.034], [4.563, 9.568, 22.023], [4.554, 4.316, 22.027], [2.806, 0.479, 22.508], [6.361, 7.848, 16.002], [6.202, 2.679, 14.871], [1.056, 1.592, 22.225], [4.357, 9.463, 19.896], [4.558, 8.313, 23.608], [9.756, 0.274, 20.439], [2.807, 9.606, 23.977], [8.057, 3.063, 23.604], [6.188, 1.306, 18.418], [4.619, 2.662, 18.251], [8.057, 4.321, 22.022], [6.312, 1.912, 24.032], [8.056, 8.314, 23.609], [9.805, 4.357, 23.979], [6.309, 0.476, 22.507], [2.458, 8.466, 19.523], [7.654, 5.107, 15.658], [9.651, 6.722, 18.469], [8.237, 9.448, 19.965], [9.598, 10.097, 16.591], [1.057, 3.065, 23.612], [2.441, 1.694, 16.341], [2.808, 5.727, 22.512], [9.802, 9.606, 23.98], [9.84, 5.492, 20.372], [7.908, 8.169, 18.416], [4.879, 7.761, 19.25], [4.49, 5.266, 18.204], [1.104, 6.04, 18.474], [4.287, 0.206, 18.322], [9.709, 7.187, 16.453], [0.487, 9.166, 13.108], [0.974, 9.726, 15.825], [7.681, 2.482, 17.413], [2.598, 9.102, 14.514], [8.022, 3.205, 15.538], [4.517, 8.163, 15.306], [4.357, 1.051, 15.601], [1.167, 3.201, 16.011], [2.74, 0.377, 20.392], [6.518, 2.817, 19.876], [1.121, 7.034, 14.564], [1.824, 5.798, 11.291], [6.251, 10.43, 20.206], [5.381, 10.23, 12.604], [6.134, 5.367, 16.957]]}, "run_times": ["melt and quench of 2 cells with the learned potential PET-MAD, 64 runs (164 atoms): 2,399 to 5,592 s each on 4 vCPUs (AMD EPYC, Intel Xeon).", "r²SCAN relaxation, 123 runs (164 atoms): 128 to 1,615 s each on 16 vCPUs (AMD EPYC, Intel Xeon).", "HSE06 single point, 4 runs (164 atoms): 412 to 1,012 s each on 16 vCPUs (AMD EPYC, Intel Xeon)."]}